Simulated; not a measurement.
{"formula": "Y6RhTe5", "space_group": "C2/m", "property": "relaxed structure and formation energy", "method": {"name": "r²SCAN+rVV10", "program": "dft", "known_error": "On compounds with a large volume per atom in our tests, it missed measured formation enthalpies by 0.06 eV per atom and volumes by 1.7% on average. Its competing phases and elements may have used any of our builds. Put on one zero, their energies agreed within 0.13 meV per atom in nine of ten, but about one magnetic run in fifty ended in another state."}, "notes": ["A learned potential took the relaxation's first steps, and DFT finished it. No distortion of lower symmetry was looked for, except any that an order of spins or orbitals brings, so the crystal may be unstable against one.", "The values with spin–orbit coupling rest on a further run, with no atom moved and the spins started along c. All the others leave it out.", "The hull is built from a list of measured and predicted phases of these elements, in the same method. Most of those were relaxed by a learned potential and then loosely by DFT, which in a few left the potential's cell as it was.", "In our tests the cohesive energies of 22 transition metals missed by 0.4 eV per atom on average, and a compound carries its elements' errors in proportion.", "The states at the Fermi level are averaged over about 0.1 eV.", "A label such as Y1 counts that element's sites, in the structure's order.", "The formation energy is relative to hcp Y (ferromagnetic in r²SCAN+rVV10, unlike the real metal; the moments lower that metal by about 40 meV per Y atom), fcc Rh and trigonal Te.", "Our list of phases has no other structure of this formula, so none was compared."], "caution": "Some of these results are doubtful; see the notes after them.", "values": {"formation_energy_eV_per_atom": -1.486, "energy_above_hull_meV_per_atom": 0, "cohesive_energy_eV_per_atom": 5.19, "band_gap_eV": 0.0, "states_at_fermi_level_per_eV_per_atom": 0.47, "unenhanced_sommerfeld_coefficient_mJ_per_K2_per_mol_of_atoms": 1.12, "density_g_per_cm3": 6.1, "volume_Å3_per_atom": 28.91, "magnetic_order": "ferromagnetic", "kind_of_order_is_decided_in_this_method": false, "net_moment_μB_per_formula_unit": 0.93, "formation_energy_with_spin_orbit_eV_per_atom": -1.479, "band_gap_with_spin_orbit_eV": 0.0, "dimensions_of_bonding": 3, "is_polar": false, "nearest_neighbours_Å": {"Y–Rh": 2.72, "Y–Te": 3.1}, "neighbours": {"Y1": "1 Rh at 2.77 Å and 5 Te (2 at 3.11, 2 at 3.17 and 1 at 3.37 Å)", "Y2": "1 Rh at 2.72 Å and 5 Te (3 at 3.10, 1 at 3.11 and 1 at 3.30 Å)", "Rh": "6 Y (4 at 2.72 and 2 at 2.77 Å) [octahedron]", "Te1": "6 Y (4 at 3.10 and 2 at 3.37 Å)", "Te2": "6 Y (2 at 3.10 and 4 at 3.11 Å)", "Te3": "6 Y (2 at 3.10, 2 at 3.17 and 2 at 3.30 Å)"}, "shortest_distances_of_other_pairs_Å": {"Y–Y": 3.83}, "lowest_mixture_of_other_formulas": [{"formula": "YTe", "space_group": "P6_3/mmc", "share_of_atoms": 0.833, "formation_energy_eV_per_atom": -1.578, "structure_is_by_analogy": true}, {"formula": "YRh", "space_group": "Pm-3m", "share_of_atoms": 0.167, "formation_energy_eV_per_atom": -0.863, "structure_is_from": "the Materials Project"}], "energy_above_that_mixture_meV_per_atom": -27}, "structure": {"cell": {"a": 7.548, "b": 13.016, "c": 7.493, "beta": 109.51}, "sites": [["Y", "4i", 0.2176, 0, 0.7668], ["Y", "8j", 0.2198, 0.1479, 0.2215], ["Rh", "2a", 0, 0, 0], ["Te", "2d", 0, 0.5, 0.5], ["Te", "4g", 0, 0.336, 0], ["Te", "4h", 0, 0.1805, 0.5]], "relaxed_in": "r²SCAN+rVV10", "before_relaxation": {"source": "a guess, made by putting other elements into another crystal's structure, and relaxing or resizing it with learned potentials", "space_group": "C2/m", "cell": {"a": 7.652, "b": 13.18, "c": 7.575, "beta": 109.53}, "sites": [["Y", "4i", 0.2136, 0, 0.7725], ["Y", "8j", 0.218, 0.1454, 0.2222], ["Rh", "2a", 0, 0, 0], ["Te", "2d", 0, 0.5, 0.5], ["Te", "4g", 0, 0.3351, 0], ["Te", "4h", 0, 0.1791, 0.5]]}}, "notes_on_the_results": {"notes": ["Through its 5 Te, each Y shares edges with 8 Y, and corners with 9 Y (Y–Te–Y 76 to 180°). That count leaves out Rh.", "The YTe in the mixture lies 35 meV per atom below a measured form, which is in space group Fm-3m (COD 9008769).", "The relaxed crystal is itself among the listed phases, one built by analogy with a form of Y₆CuTe₅.", "The magnetic order is undecided, since the lowest states are too close to rank with confidence. DFT often gives a metal weak moments that the real one lacks, so this one's may not be real.", "Its states at the Fermi level have no value with spin–orbit coupling, since the ground state and the further runs with it and without it don't all have the same net moment, which may or may not be the coupling's doing."]}, "run_times": {"relaxation_and_ground_state": ["The learned potential PET-MAD, first guess at the structure, which DFT may not use (12 atoms): 11 s on 4 vCPUs (AMD EPYC).", "r²SCAN+rVV10 single point (12 atoms, 3×3×3 k-mesh, spin-polarised): 27 s on 4 vCPUs (AMD EPYC).", "r²SCAN+rVV10 single point, 12 runs: from 8 s (12 atoms, 96 k-points, light settings) to 57 s (12 atoms, 294 k-points, spin-polarised) on 16 vCPUs (AMD EPYC), summing to 4.9 min.", "r²SCAN+rVV10 relaxation, 3 runs (12 atoms, 5 steps): from 15 s (5×5×5 k-mesh) to 41 s (5×5×5 k-mesh, spin-polarised) on 16 vCPUs (AMD EPYC), summing to 85 s.", "r²SCAN+rVV10 single point with band energies (12 atoms, 294 k-points, bands at 211 k-points, spin-polarised): 90 s on 16 vCPUs (AMD EPYC).", "r²SCAN+rVV10 single point with density of states (12 atoms, 4×4×4 k-mesh, 8×8×8 k-mesh for the density of states, spin-polarised): 25 s on 16 vCPUs (AMD EPYC).", "r²SCAN+rVV10+SOC single point with density of states (12 atoms, 4×4×4 k-mesh, 8×8×8 k-mesh for the density of states): 98 s on 16 vCPUs (AMD EPYC).", "Together these used 2.7 vCPU-hours."]}}